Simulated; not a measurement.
{"formula": "Ba6Te2Se3S", "space_group": "C2/m", "property": "refractive index and optical absorption", "method": {"name": "r²SCAN+rVV10 by independent particles, moved to HSE06's gap, without excitons, local fields, phonons or spin–orbit coupling", "program": "dft", "known_error": "In our tests on 54 crystals with direct gaps over 1.2 eV, it missed the refractive index measured below the gap by 3% on average, while Abbe numbers were about a quarter too high, and absorption near the edge was often only half the measured."}, "notes": ["If p, d or f levels of Te form a band edge, spin–orbit coupling mixes them, which can brighten a weak or forbidden transition, though not one that parity forbids, and can shrink the spread between polarisations.", "The onsets share the error of HSE06's gap. In our tests on 150 semiconductors to which it gave 1 to 4 eV, HSE06 missed the measured gap by 0.3 eV on average, and was up to about 1 eV too narrow in ionic ones.", "Coordinates of k are in the reciprocal axes of the conventional cell.", "The remaining notes are on the crystal's structure and ground state.", "The gap in r²SCAN+rVV10 is typically 20 to 30% too narrow, by our tests.", "With spin–orbit coupling a gap in r²SCAN+rVV10 is usually too narrow, so it needn't be nearer the real one than the gap without."], "caution": "Some of these results are doubtful; see the notes after them.", "values": {"refractive_index_at_long_wavelengths": 2.24, "electronic_permittivity": 5.0, "refractive_index_at_589_nm": 2.4, "birefringence_at_long_wavelengths": 0.003, "birefringence_at_589_nm": 0.008, "abbe_number": null, "onset_of_direct_absorption_at_1_per_μm_eV": 2.77, "onset_above_band_gap_eV": 0.32, "onset_of_direct_absorption_at_10_per_μm_eV": 3.06, "direct_absorption_at_589_nm_per_μm": 0, "efficiency_of_an_ideal_solar_cell_0.5_μm_thick_by_direct_absorption_percent": 7.4}, "structure": {"cell": {"a": 20.69, "b": 4.741, "c": 9.51, "beta": 103.29}, "sites": [["Ba", "4i", 0.1621, 0, 0.0928], ["Ba", "4i", 0.1635, 0, 0.5714], ["Ba", "4i", 0.4968, 0, 0.7406], ["Te", "4i", 0.3336, 0, 0.1673], ["Se", "2a", 0, 0, 0], ["Se", "4i", 0.3327, 0, 0.6639], ["S", "2c", 0, 0, 0.5]], "relaxed_in": "r²SCAN+rVV10", "starting_structure": "a calculated one from the Alexandria database"}, "ground_state": {"method": "r²SCAN+rVV10", "program": "dft", "energy_above_hull_meV_per_atom": 27, "magnetic_order": "none"}, "notes_on_the_results": {"notes": ["Every transition is moved up by 0.45 eV, which makes the least direct gap 2.53 eV, as in HSE06. The band gap in HSE06 is 2.45 eV, and without phonons nothing is absorbed between the two.", "The transition across r²SCAN+rVV10's least direct gap, at the zone-boundary point k = (1, 0, 0), is forbidden or nearly so: its Kane energy 2|p|²/m is under 0.01 eV. The first transition at that point whose mean Kane energy is 1 eV or more lies 0.45 eV higher.", "Some polarisation reaches 1 per μm at 2.68 eV, and at 2.84 eV all of them do, a spread of 0.16 eV. The first polarisation lies along b and the last nearly perpendicular to the bc plane, 90° apart.", "Up to 10 eV, the mean ε₂, smoothed by 0.1 eV, has a peak of 7.7 at 6.4 eV.", "The mean index rises by 0.1765 from 656 to 486 nm, for an Abbe number of 7.9, which doesn't count, since the crystal absorbs at or near those wavelengths.", "Sunlight (AM1.5G) offers 6.8 mA/cm² above the band gap of 2.45 eV, of which a film 500 nm thick on a mirror, with no reflection at its front, absorbs 3.8 by direct transitions. With only the radiative loss of a perfect absorber with that gap, a film's efficiency would be 7.4%.", "Spin–orbit coupling, which is left out, narrows the least direct gap by 0.19 eV, and may move the onsets by as much."]}, "run_times": {"this_property": ["HSE06 single point with band energies (12 atoms, 30 k-points, bands at 4 k-points): 38 s on 16 vCPUs (AMD EPYC).", "r²SCAN+rVV10 single point with independent-particle optics (12 atoms, 36 k-points, 180 bands, k·p interpolation between the k-points): 1.7 min on 4 vCPUs (AMD EPYC).", "r²SCAN+rVV10 single point with independent-particle optics (12 atoms, 36 k-points, 1 k-point for the optics, 56 empty bands): 54 s on 4 vCPUs (AMD EPYC).", "Together these used 21 vCPU-minutes."]}}